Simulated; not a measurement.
{"formula": "Y3Ag3TeS8", "space_group": "R-3m", "property": "shifts of the vibrations at Γ with pressure", "method": {"name": "harmonic modes at Γ, from force constants by perturbation theory in r²SCAN, in cells with 2% less and more volume, with the shape and atoms relaxed", "program": "The DFT code, with our own scripts for the modes and their slopes", "known_error": "In our tests on 14 insulators without moments, half of 62 measured slopes, all under 10 cm⁻¹ per GPa, were met within 0.4, and nine in ten within 1.1."}, "notes": ["A Grüneisen parameter is −d ln ν/d ln V, and a slope is that times the frequency over the bulk modulus, both at zero pressure and 0 K.", "Under 50 cm⁻¹ neither a Grüneisen parameter nor a slope counts as a value, since a small error in the forces can change them much.", "In our tests, two codes' Grüneisen parameters differed by up to 0.15 for lines above 170 cm⁻¹, and mostly by up to 0.4 for those from 90 to 150, and none under 90 was compared. For a line near 90 cm⁻¹ that pressure softens fast, they were −5.9 and −4.4.", "Polar modes are taken at their transverse frequencies.", "The values leave out spin–orbit coupling.", "The remaining notes are on the crystal's structure and ground state.", "r²SCAN puts Cu's and Ag's filled d levels too high, so such a compound's gap is typically 0.6 to 1.1 eV too narrow, and can close."], "caution": "Some of these results are doubtful; see the notes after them.", "values": {"highest_mode_slope_cm-1_per_GPa": 5.5, "highest_mode_gruneisen_parameter": 1.07, "least_gruneisen_parameter_of_modes_from_50_cm-1": -0.1, "modes": [{"frequency_cm-1": 19, "symmetry": "A1u", "allowed_in": "neither Raman nor infrared", "gruneisen_parameter": null, "slope_cm-1_per_GPa": null, "kinetic_energy_and_motion": "Ag 97%"}, {"frequency_cm-1": 22, "symmetry": "Eu", "allowed_in": "infrared", "gruneisen_parameter": null, "slope_cm-1_per_GPa": null, "kinetic_energy_and_motion": "Ag 79%"}, {"frequency_cm-1": 36, "symmetry": "Eu", "allowed_in": "infrared", "gruneisen_parameter": null, "slope_cm-1_per_GPa": null, "kinetic_energy_and_motion": "Ag 93%"}, {"frequency_cm-1": 46, "symmetry": "A2u", "allowed_in": "infrared", "gruneisen_parameter": null, "slope_cm-1_per_GPa": null, "kinetic_energy_and_motion": "Ag 58%, S 22%, Y 20%"}, {"frequency_cm-1": 48, "symmetry": "Eu", "allowed_in": "infrared", "gruneisen_parameter": null, "slope_cm-1_per_GPa": null, "kinetic_energy_and_motion": "Ag 73%"}, {"frequency_cm-1": 50, "symmetry": "A2u", "allowed_in": "infrared", "gruneisen_parameter": null, "slope_cm-1_per_GPa": null, "kinetic_energy_and_motion": "Ag 78%"}, {"frequency_cm-1": 71, "symmetry": "Eu", "allowed_in": "infrared", "gruneisen_parameter": 1.5, "slope_cm-1_per_GPa": 1.8, "kinetic_energy_and_motion": "Y 74%"}, {"frequency_cm-1": 83, "symmetry": "A2u", "allowed_in": "infrared", "gruneisen_parameter": -0.1, "slope_cm-1_per_GPa": -0.1, "kinetic_energy_and_motion": "Te 38%, S 25%, Y 23%"}, {"frequency_cm-1": 96, "symmetry": "Eu", "allowed_in": "infrared", "gruneisen_parameter": 0.7, "slope_cm-1_per_GPa": 1.1, "kinetic_energy_and_motion": "Y 53%, Te 29%"}, {"frequency_cm-1": 98, "symmetry": "A1u", "allowed_in": "neither Raman nor infrared", "gruneisen_parameter": 1.4, "slope_cm-1_per_GPa": 2.3, "kinetic_energy_and_motion": "Y 83%"}, {"frequency_cm-1": 129, "symmetry": "A2u", "allowed_in": "infrared", "gruneisen_parameter": 2.1, "slope_cm-1_per_GPa": 4.6, "kinetic_energy_and_motion": "S 45%, Y 29%"}, {"frequency_cm-1": 130, "symmetry": "Eu", "allowed_in": "infrared", "gruneisen_parameter": 1.0, "slope_cm-1_per_GPa": 2.3, "kinetic_energy_and_motion": "S 61%, Y 38%"}, {"frequency_cm-1": 174, "symmetry": "Eu", "allowed_in": "infrared", "gruneisen_parameter": 1.19, "slope_cm-1_per_GPa": 3.6, "kinetic_energy_and_motion": "S 53%, Te 24%, Y 19%"}, {"frequency_cm-1": 193, "symmetry": "A1g", "allowed_in": "Raman", "gruneisen_parameter": 1.5, "slope_cm-1_per_GPa": 5.0, "kinetic_energy_and_motion": "S 100%; stretches Y–S"}, {"frequency_cm-1": 194, "symmetry": "Eg", "allowed_in": "Raman", "gruneisen_parameter": 1.72, "slope_cm-1_per_GPa": 5.8, "kinetic_energy_and_motion": "S 100%; stretches Y–S"}, {"frequency_cm-1": 200, "symmetry": "A2u", "allowed_in": "infrared", "gruneisen_parameter": 0.8, "slope_cm-1_per_GPa": 2.8, "kinetic_energy_and_motion": "S 59%, Y 33%"}, {"frequency_cm-1": 201, "symmetry": "Eu", "allowed_in": "infrared", "gruneisen_parameter": 1.72, "slope_cm-1_per_GPa": 6.0, "kinetic_energy_and_motion": "S 71%, Y 28%; stretches Y–S"}, {"frequency_cm-1": 204, "symmetry": "Eg", "allowed_in": "Raman", "gruneisen_parameter": 1.49, "slope_cm-1_per_GPa": 5.3, "kinetic_energy_and_motion": "S 100%; stretches Y–S"}, {"frequency_cm-1": 204, "symmetry": "A2g", "allowed_in": "neither Raman nor infrared", "gruneisen_parameter": 1.82, "slope_cm-1_per_GPa": 6.5, "kinetic_energy_and_motion": "S 100%; stretches Y–S"}, {"frequency_cm-1": 224, "symmetry": "A1u", "allowed_in": "neither Raman nor infrared", "gruneisen_parameter": 1.84, "slope_cm-1_per_GPa": 7.2, "kinetic_energy_and_motion": "S 85%; stretches Y–S"}, {"frequency_cm-1": 226, "symmetry": "Eg", "allowed_in": "Raman", "gruneisen_parameter": 0.25, "slope_cm-1_per_GPa": 1.0, "kinetic_energy_and_motion": "S 100%; stretches Te–S"}, {"frequency_cm-1": 248, "symmetry": "Eu", "allowed_in": "infrared", "gruneisen_parameter": 1.13, "slope_cm-1_per_GPa": 4.9, "kinetic_energy_and_motion": "S 66%, Y 22%; stretches Y–S"}, {"frequency_cm-1": 250, "symmetry": "A1g", "allowed_in": "Raman", "gruneisen_parameter": 0.28, "slope_cm-1_per_GPa": 1.2, "kinetic_energy_and_motion": "S 100%; stretches Te–S"}, {"frequency_cm-1": 251, "symmetry": "A2u", "allowed_in": "infrared", "gruneisen_parameter": 0.72, "slope_cm-1_per_GPa": 3.1, "kinetic_energy_and_motion": "S 55%, Y 36%; stretches Y–S"}, {"frequency_cm-1": 256, "symmetry": "Eu", "allowed_in": "infrared", "gruneisen_parameter": 1.47, "slope_cm-1_per_GPa": 6.6, "kinetic_energy_and_motion": "S 78%, Y 18%; stretches Y–S"}, {"frequency_cm-1": 264, "symmetry": "A2u", "allowed_in": "infrared", "gruneisen_parameter": 1.2, "slope_cm-1_per_GPa": 5.5, "kinetic_energy_and_motion": "S 61%, Y 29%; stretches Y–S"}, {"frequency_cm-1": 283, "symmetry": "A1g", "allowed_in": "Raman", "gruneisen_parameter": 1.09, "slope_cm-1_per_GPa": 5.4, "kinetic_energy_and_motion": "S 100%; stretches Y–S"}, {"frequency_cm-1": 291, "symmetry": "Eg", "allowed_in": "Raman", "gruneisen_parameter": 1.07, "slope_cm-1_per_GPa": 5.5, "kinetic_energy_and_motion": "S 100%; stretches Y–S"}], "bulk_modulus_GPa": 57, "percent_change_of_axes_for_1_percent_of_volume": {"a": 0.21, "c": 0.59}}, "structure": {"cell": {"a": 7.95, "c": 18.737}, "sites": [["Ag", "9d", 0.5, 0, 0.5], ["Y", "9e", 0.5, 0, 0], ["Te", "3a", 0, 0, 0], ["S", "6c", 0, 0, 0.2542], ["S", "18h", 0.1614, 0.8386, 0.0786]], "relaxed_in": "r²SCAN", "starting_structure": "a calculated one from the Alexandria database"}, "ground_state": {"method": "r²SCAN", "program": "dft", "energy_above_hull_meV_per_atom": 51, "magnetic_order": "none"}, "notes_on_the_results": {"notes": ["The lowest frequency is too near zero to tell whether the crystal would distort, since for such a vibration a real one under 20 cm⁻¹ can't be told from an imaginary one.", "A separate calculation of its harmonic spectrum, by frozen waves, found no imaginary mode at its own wavevectors."]}, "run_times": {"this_property": ["r²SCAN relaxation in a fixed cell, 5 runs (15 atoms, 5×5×5 k-mesh): from 9 s (2 steps) to 12 s (3 steps) on 16 vCPUs (AMD EPYC), summing to 51 s.", "r²SCAN DFPT Γ-point phonons with their ground state, 3 runs (15 atoms, 50 k-points): 52 to 65 s each on 16 vCPUs (Intel Xeon), summing to 2.9 min.", "Together these used 60 vCPU-minutes."]}}